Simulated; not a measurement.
{"material": "amorphous SiO₂/largely crystalline HfO₂ with an oxide layer of 75% Tl and 25% Lu", "family": "dipole layers between amorphous silica and largely crystalline hafnia", "design": {"dopant": "Tl", "codopant": "Lu", "share": 25}, "added_cations_1e14_per_cm2": {"Lu": 1.81, "Tl": 5.44}, "method": "Learned potentials made this structure. NEP89 quenched the two films, and PET-MAD relaxed them, and then, with every mass set to 25 u, melted the middle of the stack at 5000 K, held it at 3200 K for 4.5 ps, cooled it to 1400 K in 9 ps and then to 100 K, and relaxed it. r²SCAN at 500 eV (PAW, Γ point, dipole correction) then relaxed it for up to 12 steps, towards 0.12 eV/Å. Atoms tagged 0 stayed where the potentials put them, and those tagged 2 moved as one body. The undoped stacks' and crystalline oxides' values were calculated beforehand in the DFT code, with the same PAW files. A threshold shift is the vacuum step of a blank, which is the same stack with a layer of HfO₂, less this stack's.", "check_against_measurements": "This method missed its check: for six elements, differences between mean shifts were 0.32 V off, where 0.25 was allowed and predicting no change gives 0.44. That supports a large change's direction, and not its size. The other quantities are unchecked. No measured shift was compared for Lu. No measured shift was compared for Tl.", "limits": "There is no silicon channel, gate metal or fixed charge, and the layer was put at the interface by hand. The potentials have no explicit long-range electrostatics. PET-MAD's energies favour large dipoles more than r²SCAN's do, so it probably exaggerates differences between layers. The slab's free faces can set its gap. The melt's height is fixed by an assumed volume for each oxide, which the added thickness mostly repeats.", "note": "This is one small glass. Its step scatters from glass to glass by 0.6 to 1.2 V, depending on the layer, so only the mean of many is a prediction. A state's shares are as the DFT code divides it among the atoms, and another division would give other shares.", "zero_of_the_shifts": "The blank only adds HfO₂ to HfO₂, which should shift nothing, yet its vacuum step lies 0.26 ± 0.05 V from that of the stack with no layer, for an unknown cause. So the zero of these shifts is unsure by about that much, and those from the blank were mostly more negative than the measured ones.", "threshold_shift_of_all_cells_V": {"mean": -0.872, "standard_error": 0.071, "cells": 125, "mean_from_the_stack_with_no_layer": -0.607}, "r2SCAN": {"vacuum_step_hafnia_less_silica_eV": -0.283, "slab_gap_eV": 3.349, "highest_filled_state_shares": {"Si": 0.0, "O": 0.68, "Hf": 0.03, "Lu": 0.02, "Tl": 0.26}, "lowest_empty_state_shares": {"Si": 0.02, "O": 0.38, "Hf": 0.07, "Lu": 0.0, "Tl": 0.53}, "threshold_shift_V": -1.512, "largest_force_left_eV_per_angstrom": 0.093, "dopants": {"Lu": {"effective_coordination_number": 5.99, "oxygen_bond_angstrom": 2.229, "share_of_its_oxygens_on_Si": 0.08, "share_of_its_oxygens_on_Hf": 0.92}, "Tl": {"effective_coordination_number": 2.77, "oxygen_bond_angstrom": 2.509, "share_of_its_oxygens_on_Si": 0.44, "share_of_its_oxygens_on_Hf": 0.56}}, "Si_O_Si_bridges": 47, "oxygens_on_one_Si": 2, "O_O_bonds": 0}, "structure_from_the_learned_potentials": {"cell_angstrom": [10.5, 10.5, 29.0], "elements": "Si O O Si O O Si O O O O O O O O O O O Si Si O Si O O O O Si Si O O Si O O Si Si O Si O Si Si O O O O Si Si O O O O O O O Si Si O O O Si Si Si O O Si O O O Si O O O Si O O O O Hf O O O O Hf O O O O Hf O O O O O O Hf O Hf O O Hf O O O O Hf Hf Hf Hf Hf O Hf Hf Hf Hf O Hf Hf Hf O Hf O O O O Hf O Hf O O O O O O O O O O Hf O O Hf O Hf O O Lu Tl O Tl Tl O O O Tl O Tl Lu O Tl", "tags": "00100110100011011001000010011011101100100111100001101101110010010111010111121121111211222212122221221222112121112122112211122111221212221122211211111111111111", "positions_angstrom": [[9.808, 4.388, 6.046], [6.827, 3.411, 7.84], [9.706, 6.7, 12.109], [0.954, 9.727, 6.493], [6.502, 7.398, 5.497], [4.899, 6.749, 9.921], [3.02, 4.502, 9.206], [2.878, 5.903, 8.402], [8.611, 7.657, 9.824], [0.759, 0.532, 5.508], [5.803, 4.938, 6.049], [9.678, 7.114, 7.501], [5.364, 5.644, 12.251], [5.48, 1.105, 14.085], [9.866, 4.404, 7.661], [3.019, 8.351, 9.256], [9.698, 1.309, 11.995], [4.779, 7.23, 7.334], [6.358, 0.833, 6.481], [8.612, 0.321, 11.289], [8.28, 4.0, 5.652], [10.03, 7.358, 5.938], [0.396, 3.266, 5.553], [7.738, 0.859, 7.38], [6.28, 4.366, 10.164], [0.888, 8.255, 5.812], [6.811, 3.658, 6.243], [9.667, 7.956, 11.044], [2.501, 9.913, 11.327], [4.859, 0.7, 7.197], [10.47, 4.06, 9.09], [3.116, 7.333, 11.712], [4.329, 1.205, 11.714], [3.263, 0.778, 7.632], [5.824, 3.21, 9.1], [3.273, 4.86, 10.795], [3.914, 7.117, 8.678], [10.159, 9.804, 7.515], [5.743, 1.492, 12.549], [6.037, 6.415, 6.693], [4.265, 3.652, 8.659], [10.458, 3.905, 12.217], [5.967, 1.779, 9.694], [1.572, 3.848, 9.028], [4.173, 6.141, 11.253], [0.844, 1.93, 6.358], [7.196, 6.24, 7.851], [6.655, 10.052, 5.5], [10.175, 5.834, 5.371], [1.728, 1.941, 11.354], [9.914, 5.254, 10.056], [2.39, 1.992, 6.921], [0.721, 8.161, 10.604], [2.954, 0.929, 10.903], [7.415, 8.677, 5.895], [9.038, 9.292, 11.742], [10.034, 2.748, 9.943], [3.154, 0.921, 9.269], [9.21, 0.554, 8.027], [8.287, 7.394, 8.27], [0.173, 2.46, 11.411], [6.299, 2.237, 5.637], [8.869, 8.301, 5.25], [2.32, 8.423, 10.737], [10.222, 1.77, 7.558], [7.98, 4.834, 12.067], [7.096, 0.628, 11.906], [6.429, 4.456, 11.748], [7.6, 8.695, 7.537], [8.846, 0.335, 9.64], [2.43, 9.941, 7.161], [9.513, 5.139, 11.632], [4.948, 2.902, 18.538], [2.793, 7.874, 19.563], [2.772, 2.65, 19.816], [6.308, 8.912, 23.739], [6.286, 4.351, 18.086], [1.193, 5.35, 18.067], [2.809, 8.914, 23.74], [4.525, 5.489, 17.955], [9.76, 7.897, 19.875], [9.87, 9.336, 18.466], [4.673, 8.266, 17.882], [4.554, 6.509, 21.736], [1.089, 2.81, 18.005], [0.856, 8.082, 17.934], [4.552, 2.511, 23.312], [9.806, 6.473, 23.697], [1.056, 9.234, 21.927], [2.806, 3.66, 23.75], [8.704, 0.708, 14.96], [6.304, 1.218, 23.683], [2.755, 0.079, 20.082], [2.806, 10.349, 22.207], [1.048, 1.263, 21.727], [6.308, 10.349, 22.21], [4.552, 1.258, 21.727], [2.694, 9.078, 16.044], [9.807, 10.353, 22.213], [9.808, 8.916, 23.745], [9.764, 5.427, 20.057], [4.557, 9.232, 21.921], [8.056, 1.262, 21.731], [4.558, 7.765, 23.317], [1.095, 1.482, 19.567], [8.312, 1.498, 19.699], [1.054, 2.511, 23.317], [2.807, 4.032, 18.247], [6.301, 3.66, 23.74], [1.054, 6.701, 19.549], [8.016, 6.818, 19.584], [8.07, 1.778, 16.392], [8.059, 7.765, 23.318], [6.309, 5.317, 20.006], [6.304, 5.1, 22.216], [2.805, 5.1, 22.223], [4.524, 6.78, 19.556], [9.922, 2.618, 19.944], [1.057, 7.767, 23.322], [9.804, 1.221, 23.688], [3.274, 3.234, 16.459], [7.727, 2.996, 18.595], [6.468, 3.231, 16.259], [9.806, 5.103, 22.224], [8.059, 6.511, 21.735], [2.682, 9.294, 17.999], [9.853, 0.048, 20.128], [6.319, 0.345, 19.856], [8.057, 3.985, 21.93], [8.06, 9.234, 21.925], [2.865, 5.384, 20.072], [2.806, 6.472, 23.693], [6.276, 7.923, 19.815], [2.802, 1.218, 23.678], [1.055, 3.987, 21.935], [6.309, 6.47, 23.688], [6.222, 9.471, 18.251], [8.816, 0.64, 17.936], [4.552, 3.982, 21.925], [8.054, 2.514, 23.317], [9.804, 3.662, 23.749], [4.342, 1.371, 19.646], [1.044, 0.101, 18.053], [1.052, 6.514, 21.739], [9.84, 4.102, 18.318], [0.744, 9.388, 14.758], [8.014, 8.52, 18.019], [1.098, 2.169, 15.648], [5.865, 9.986, 9.65], [9.37, 3.347, 16.3], [4.135, 0.37, 17.905], [6.455, 0.369, 16.771], [4.164, 7.27, 15.504], [7.955, 5.62, 17.911], [8.24, 5.21, 15.232], [4.828, 1.798, 16.169], [6.089, 3.085, 12.504], [7.154, 9.541, 14.556]]}, "structure_after_r2SCAN": {"cell_angstrom": [10.5, 10.5, 29.0], "elements": "Si O O Si O O Si O O O O O O O O O O O Si Si O Si O O O O Si Si O O Si O O Si Si O Si O Si Si O O O O Si Si O O O O O O O Si Si O O O Si Si Si O O Si O O O Si O O O Si O O O O Hf O O O O Hf O O O O Hf O O O O O O Hf O Hf O O Hf O O O O Hf Hf Hf Hf Hf O Hf Hf Hf Hf O Hf Hf Hf O Hf O O O O Hf O Hf O O O O O O O O O O Hf O O Hf O Hf O O Lu Tl O Tl Tl O O O Tl O Tl Lu O Tl", "tags": "00100110100011011001000010011011101100100111100001101101110010010111010111121121111211222212122221221222112121112122112211122111221212221122211211111111111111", "positions_angstrom": [[9.808, 4.388, 6.046], [6.827, 3.411, 7.84], [9.707, 6.667, 12.099], [0.954, 9.727, 6.493], [6.502, 7.398, 5.497], [4.901, 6.705, 9.908], [3.016, 4.5, 9.2], [2.878, 5.903, 8.402], [8.623, 7.635, 9.819], [0.759, 0.532, 5.508], [5.803, 4.938, 6.049], [9.678, 7.114, 7.501], [5.355, 5.562, 12.244], [5.678, 0.762, 13.935], [9.866, 4.404, 7.661], [3.044, 8.356, 9.258], [9.758, 1.297, 11.964], [4.779, 7.23, 7.334], [6.358, 0.833, 6.481], [8.702, 0.292, 11.267], [8.28, 4.0, 5.652], [10.03, 7.358, 5.938], [0.396, 3.266, 5.553], [7.738, 0.859, 7.38], [6.275, 4.291, 10.184], [0.888, 8.255, 5.812], [6.811, 3.658, 6.243], [9.702, 7.912, 11.029], [2.482, 9.896, 11.313], [4.859, 0.7, 7.197], [10.476, 4.052, 9.085], [3.144, 7.314, 11.707], [4.373, 1.133, 11.677], [3.263, 0.778, 7.632], [5.812, 3.182, 9.088], [3.257, 4.844, 10.787], [3.914, 7.117, 8.678], [10.159, 9.804, 7.515], [5.825, 1.367, 12.474], [6.037, 6.415, 6.693], [4.265, 3.652, 8.659], [10.492, 3.896, 12.2], [5.936, 1.725, 9.615], [1.575, 3.844, 8.993], [4.184, 6.104, 11.248], [0.844, 1.93, 6.358], [7.196, 6.24, 7.851], [6.655, 10.052, 5.5], [10.175, 5.834, 5.371], [1.78, 1.95, 11.338], [9.907, 5.231, 10.053], [2.39, 1.992, 6.921], [0.754, 8.079, 10.571], [2.972, 0.9, 10.898], [7.415, 8.677, 5.895], [9.124, 9.269, 11.703], [10.068, 2.733, 9.932], [3.155, 0.904, 9.262], [9.21, 0.554, 8.027], [8.287, 7.394, 8.27], [0.221, 2.454, 11.398], [6.299, 2.237, 5.637], [8.869, 8.301, 5.25], [2.336, 8.399, 10.737], [10.222, 1.77, 7.558], [7.982, 4.771, 12.05], [7.161, 0.587, 11.752], [6.43, 4.372, 11.769], [7.6, 8.695, 7.537], [8.891, 0.318, 9.619], [2.43, 9.941, 7.161], [9.51, 5.109, 11.632], [5.63, 2.183, 18.291], [3.494, 7.133, 19.308], [3.476, 1.902, 19.598], [7.024, 8.168, 23.485], [6.992, 3.632, 17.858], [1.879, 4.622, 17.833], [3.525, 8.171, 23.487], [5.24, 4.787, 17.728], [10.474, 7.173, 19.607], [10.579, 8.606, 18.189], [5.408, 7.566, 17.69], [5.27, 5.766, 21.483], [1.8, 2.066, 17.79], [1.557, 7.34, 17.651], [5.268, 1.768, 23.059], [10.522, 5.729, 23.444], [1.772, 8.49, 21.674], [3.522, 2.916, 23.496], [9.019, 0.187, 14.517], [7.019, 0.475, 23.43], [3.472, -0.674, 19.834], [3.522, 9.605, 21.954], [1.764, 0.52, 21.474], [7.024, 9.606, 21.957], [5.268, 0.515, 21.473], [3.497, 8.174, 15.824], [10.523, 9.61, 21.96], [10.524, 8.173, 23.492], [10.471, 4.699, 19.812], [5.273, 8.488, 21.668], [8.772, 0.519, 21.478], [5.274, 7.022, 23.064], [1.804, 0.726, 19.325], [9.022, 0.735, 19.438], [1.769, 1.768, 23.064], [3.486, 3.316, 18.053], [7.017, 2.916, 23.487], [1.75, 5.972, 19.303], [8.739, 6.087, 19.35], [8.702, 1.105, 16.13], [8.775, 7.022, 23.064], [7.019, 4.596, 19.763], [7.02, 4.356, 21.963], [3.521, 4.357, 21.969], [5.252, 6.064, 19.334], [10.623, 1.856, 19.704], [1.773, 7.024, 23.069], [10.52, 0.477, 23.434], [3.904, 2.62, 16.224], [8.4, 2.261, 18.396], [7.156, 2.571, 16.042], [10.522, 4.359, 21.97], [8.775, 5.768, 21.482], [3.411, 8.538, 17.765], [10.563, -0.703, 19.856], [7.028, -0.386, 19.595], [8.773, 3.242, 21.677], [8.776, 8.491, 21.671], [3.578, 4.654, 19.821], [3.522, 5.729, 23.44], [7.018, 7.205, 19.59], [3.518, 0.474, 23.425], [1.771, 3.243, 21.682], [7.025, 5.726, 23.434], [6.971, 8.746, 18.007], [9.532, -0.086, 17.633], [5.267, 3.239, 21.672], [8.77, 1.77, 23.064], [10.519, 2.919, 23.496], [5.038, 0.633, 19.399], [1.765, -0.649, 17.781], [1.768, 5.77, 21.486], [10.54, 3.338, 18.111], [1.466, 8.206, 14.838], [8.729, 7.78, 17.742], [1.801, 1.355, 15.467], [5.874, 9.936, 9.66], [10.082, 2.611, 16.073], [4.746, -0.312, 17.64], [7.107, -0.313, 16.565], [5.037, 6.349, 15.419], [8.67, 4.886, 17.671], [9.132, 4.593, 15.137], [5.44, 1.192, 16.041], [6.111, 2.977, 12.503], [7.486, 9.026, 14.232]]}, "run_times": ["melt and quench of 2 cells with the learned potential PET-MAD, 64 runs (158 atoms): 1,978 to 5,809 s each on 4 vCPUs (AMD EPYC, Intel Xeon).", "r²SCAN relaxation, 126 runs (158 atoms): 113 to 1,008 s each on 16 vCPUs (AMD EPYC, Intel Xeon).", "HSE06 single point, 3 runs (158 atoms): 393 to 486 s each on 16 vCPUs (AMD EPYC)."]}